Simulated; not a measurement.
{"material": "amorphous Ta₈₃Bi₁₇ oxide", "family": "optical oxide films and glasses", "design": {"base": "Ta", "second": "Bi", "second_percent": 17, "third": null, "third_percent": 0, "fourth": null, "fourth_percent": 0}, "nominal_atomic_percent": {"Bi": 5.11, "O": 69.97, "Ta": 24.92}, "method": "One cell of this glass, which learned potentials quenched from the melt and DFT then relaxed. One cell's values scatter about the glass's. Springs kept the hot anions from pairing. So fast a quench leaves more disorder than a real glass has, and the composition may really crystallise or unmix. VASP then calculated the cells in r²SCAN+rVV10 at one k-point, without spin. A learned potential proposes how the ions follow a strain or a field, and directions in which it slides are pinned. That can leave one cell's modulus a fifth too high. The moduli are Voigt's averages, an upper bound. Neighbours are counted within 1.32 times the cation's usual distance to its three nearest anions, and their means are over the cations. The mean bond length averages each kind of bond's median. The formation energy is from the elements' crystals and molecules, with no correction. The electrons' responses are plain r²SCAN's. The spectrum is of independent electrons on a finer mesh, with the empty bands raised by HSE06's shift. Tauc's line is fitted where α is 30,000 to 200,000 per cm, and no gap is given where it ends well below the cells' lowest transitions. The index is at 633 nm, from ε∞ in a finite field, with that spectrum's dispersion.", "check_against_measurements": {"summary": "Against measurements on dense films and bulk glasses of oxides and oxynitrides, this method's mean error, and its root-mean-square error in a change, were: density 1% low and 5% (45 cases); Young's modulus 18% low and 21% (29 cases); index 1% high and 3% (34 cases); dielectric constant κ 3% low and 37% (76 cases); Tauc gap 13% low and 23% (31 cases, and 1 with no value). Over amorphous materials of all sorts, they were 1% high and 2% for 50 bond lengths, and 1% high and 13% for 53 coordination numbers. No formation energy or thermal conductivity was compared.", "properties": {"density": {"bar": "met", "least_change_taken_as_resolved": "12%"}, "Young's modulus": {"bar": "missed, with an error in a change of 21% (23% among films), against a bar of 11% and 64% for predicting no change", "least_change_taken_as_resolved": "26%"}, "refractive index": {"bar": "missed, with an error in a change of 4.1% among films, against a bar of 3.5% and 19% for predicting no change", "least_change_taken_as_resolved": "7%"}, "dielectric constant κ": {"bar": "missed, with an error in a change of 37% (45% among films), against a bar of 15% and 90% for predicting no change", "least_change_taken_as_resolved": "57%"}, "Tauc gap": {"bar": "missed, with an error in a change of 23%, against a bar of 9% and 39% for predicting no change", "least_change_taken_as_resolved": "26%"}, "mean bond length": {"bar": "missed, with an error in a change of 2.7% among films, against a bar of 2% and 22% for predicting no change", "least_change_taken_as_resolved": "4%"}, "mean coordination number": {"bar": "missed, with an error in a change of 13% (15% among films), against a bar of 10% and 69% for predicting no change", "least_change_taken_as_resolved": "17%"}}}, "atoms_in_the_cell": {"Bi": 5, "O": 70, "Ta": 25}, "density_g_per_cm3": 7.881, "mean_coordination": 5.933, "mean_bond_length_angstrom": 2.043, "formation_energy_ev_per_atom": -2.833, "failures": ["It gave no elastic constants. They came out unstable, which this method's noise can cause."], "structure_from_the_learned_potential": {"cubic_cell_side_angstrom": 11.348, "positions_angstrom": {"Bi": [[9.856, 1.538, 2.709], [3.827, 7.697, 0.347], [7.375, 7.724, 5.827], [3.42, 4.584, 9.331], [4.627, 10.456, 5.973]], "O": [[5.163, 8.693, 10.198], [6.941, 10.118, 6.497], [6.837, 10.456, 9.254], [10.045, 3.855, 6.8], [2.654, 6.159, 4.863], [10.202, 5.35, 3.946], [5.923, 3.065, 2.067], [4.305, 1.547, 7.162], [5.739, 3.738, 8.588], [0.438, 1.67, 7.48], [6.701, 5.311, 0.603], [9.116, 0.868, 6.733], [10.082, 4.154, 9.599], [6.345, 1.613, 5.299], [2.145, 5.146, 11.111], [4.622, 3.757, 10.902], [9.428, 2.505, 0.72], [9.857, 7.259, 8.409], [5.241, 9.434, 1.212], [7.787, 1.28, 2.926], [0.622, 8.764, 9.166], [5.382, 8.637, 4.871], [2.555, 2.703, 1.146], [4.495, 1.112, 1.992], [2.021, 0.328, 3.422], [6.952, 2.896, 10.755], [4.464, 4.088, 6.488], [9.845, 5.474, 0.771], [8.853, 5.933, 6.383], [7.956, 9.301, 0.275], [2.106, 8.966, 0.384], [1.389, 6.374, 2.438], [10.113, 7.717, 2.311], [6.3, 7.441, 7.601], [6.946, 1.436, 7.957], [0.625, 2.644, 10.795], [1.277, 0.196, 0.596], [4.061, 5.286, 1.774], [0.778, 9.026, 3.813], [8.001, 5.32, 9.054], [2.339, 0.218, 6.139], [5.661, 10.88, 3.587], [7.66, 9.091, 2.876], [4.245, 9.381, 7.738], [10.571, 9.61, 0.241], [0.316, 4.166, 1.694], [3.975, 1.196, 10.814], [9.887, 10.715, 2.65], [3.277, 6.783, 7.441], [2.112, 3.226, 6.001], [0.044, 10.246, 6.403], [4.171, 2.225, 4.247], [6.012, 7.043, 2.625], [2.524, 2.491, 8.978], [0.541, 5.651, 8.424], [2.73, 9.273, 5.251], [3.614, 8.275, 2.858], [5.021, 4.804, 4.05], [1.609, 11.301, 9.523], [11.295, 0.948, 4.827], [7.622, 4.917, 3.562], [5.173, 6.053, 9.712], [6.42, 0.462, 0.273], [9.475, 2.796, 4.613], [7.233, 3.844, 6.11], [0.684, 7.822, 6.736], [9.226, 8.696, 6.171], [2.371, 3.686, 3.402], [9.423, 10.233, 8.46], [2.933, 7.476, 9.688]], "Ta": [[8.674, 4.475, 5.109], [10.808, 5.928, 2.334], [2.315, 4.678, 1.539], [6.053, 5.17, 2.418], [2.971, 1.805, 2.862], [10.443, 1.973, 6.231], [5.786, 8.95, 3.024], [2.3, 7.88, 4.035], [6.03, 1.394, 3.49], [1.11, 10.639, 4.934], [10.544, 3.738, 0.018], [2.079, 1.402, 10.686], [5.444, 2.172, 0.325], [9.763, 5.399, 8.161], [7.821, 11.107, 7.766], [0.9, 9.956, 10.812], [3.457, 4.42, 4.954], [5.871, 2.711, 6.986], [1.546, 7.194, 8.25], [4.672, 7.739, 8.473], [6.57, 4.692, 10.104], [9.296, 9.285, 1.711], [10.459, 8.933, 7.502], [2.368, 1.84, 7.166], [6.386, 10.048, 11.029]]}}, "structure_relaxed_by_dft": {"cubic_cell_side_angstrom": 11.212, "positions_angstrom": {"Bi": [[9.742, 1.388, 2.839], [3.942, 7.658, 0.457], [7.35, 8.03, 5.87], [3.538, 4.514, 8.768], [4.449, 10.403, 5.865]], "O": [[5.46, 8.598, 10.074], [6.726, 10.224, 6.42], [7.195, 10.339, 9.228], [10.067, 3.976, 6.656], [2.432, 5.869, 4.719], [10.12, 5.187, 3.75], [5.818, 2.981, 1.953], [4.371, 1.194, 6.998], [5.595, 3.865, 8.249], [0.64, 1.55, 7.418], [6.596, 5.254, 0.604], [9.193, 1.046, 6.746], [9.648, 3.861, 9.288], [6.113, 1.829, 5.022], [2.186, 5.589, 10.677], [4.585, 3.789, 10.614], [9.389, 2.112, 0.634], [9.673, 7.341, 8.348], [5.312, 9.34, 1.21], [7.645, 1.042, 2.877], [0.362, 8.563, 9.78], [5.318, 8.408, 4.878], [2.672, 2.751, 0.694], [4.38, 1.009, 1.731], [1.851, 0.114, 3.249], [6.881, 2.915, 10.444], [3.856, 3.487, 6.329], [9.494, 5.08, 0.694], [8.836, 6.004, 6.264], [8.1, 9.36, 0.604], [2.091, 8.842, 0.889], [1.365, 6.181, 2.201], [9.944, 7.469, 2.022], [6.137, 7.406, 7.458], [6.923, 1.403, 7.794], [0.606, 2.537, 10.336], [1.716, 0.445, 0.765], [3.999, 5.253, 1.673], [0.625, 8.626, 3.592], [7.857, 5.492, 8.971], [2.219, 0.164, 5.869], [5.466, 10.705, 3.511], [7.636, 8.937, 3.158], [4.105, 9.397, 7.672], [10.58, 10.027, 0.867], [0.379, 4.081, 1.236], [4.083, 1.129, 10.352], [9.99, 10.391, 3.421], [3.121, 6.637, 7.813], [1.55, 3.064, 5.554], [11.135, 9.898, 6.229], [3.799, 1.976, 3.965], [5.996, 6.917, 2.58], [2.654, 2.372, 8.597], [0.316, 5.614, 8.645], [2.469, 8.987, 5.117], [3.681, 8.082, 2.855], [4.807, 4.567, 3.992], [1.552, 10.983, 9.59], [11.169, 0.954, 4.76], [7.48, 4.827, 3.564], [5.013, 6.063, 9.609], [6.461, 0.531, 0.259], [9.389, 2.77, 4.556], [7.218, 3.794, 6.113], [0.923, 8.007, 7.375], [8.834, 9.247, 6.899], [2.187, 3.495, 2.96], [9.774, 10.562, 8.734], [2.959, 8.105, 9.773]], "Ta": [[8.621, 4.469, 5.076], [10.639, 5.681, 2.086], [2.32, 4.665, 1.098], [5.935, 5.057, 2.432], [2.699, 1.551, 2.405], [10.583, 2.102, 6.182], [5.709, 8.798, 3.079], [2.211, 7.617, 3.868], [5.843, 1.348, 3.26], [0.852, 10.34, 4.692], [10.262, 3.445, 11.007], [2.152, 1.429, 10.254], [5.349, 2.156, 0.135], [9.61, 5.427, 8.073], [8.033, 10.957, 7.649], [0.988, 9.919, 11.159], [3.104, 4.072, 4.598], [5.857, 2.554, 6.84], [1.499, 7.126, 8.865], [4.63, 7.826, 8.463], [6.454, 4.75, 9.987], [9.301, 9.194, 2.121], [10.488, 9.039, 7.899], [2.482, 1.836, 6.728], [6.57, 9.968, 10.962]]}}, "run_times": ["melt and quench on the learned potential PET-MAD-S 1.6 (with VASP's single points, to correct its pressure), 6 runs (100 atoms): 5,553 to 5,997 s each on 4 vCPUs (AMD EPYC).", "r²SCAN+rVV10 relaxation in VASP, 6 runs (100 atoms): 571 to 1,766 s each on 16 vCPUs (AMD EPYC, Intel Xeon).", "r²SCAN response to a field in VASP, 4 runs (100 atoms): 1,502 to 4,625 s each on 16 vCPUs (AMD EPYC).", "r²SCAN response to a field in VASP (again, by damped steps, as the Born charges had missed their sum rule), 3 runs (100 atoms): 2,445 to 4,273 s each on 16 vCPUs (AMD EPYC).", "r²SCAN+rVV10 force constants in VASP, 4 runs (100 atoms): 458 to 822 s each on 16 vCPUs (AMD EPYC).", "r²SCAN+rVV10 elastic constants in VASP, 5 runs (100 atoms): 726 to 1,738 s each on 16 vCPUs (AMD EPYC, Intel Xeon).", "HSE06 levels in VASP, 4 runs (100 atoms): 287 to 454 s each on 16 vCPUs (AMD EPYC, Intel Xeon).", "r²SCAN optical spectrum in VASP, 4 runs (100 atoms): 502 to 1,001 s each on 16 vCPUs (AMD EPYC, Intel Xeon).", "r²SCAN+rVV10 elastic constants in VASP, with no result: 845 s on 16 vCPUs (AMD EPYC)."]}